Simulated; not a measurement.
{"formula": "Na2IrO3", "space_group": "C2/m", "property": "the optical frequencies, with the atoms that move in each", "method": {"name": "lattice dynamics at Γ, starting from the crystal as relaxed in PBE+D3", "program": "our DFT code", "run_in": "PBE+D3", "as_run": ["Our DFT code calculated the vibrations at Γ by perturbation theory in PBE+D3, for the relaxed crystal, in its magnetic order."], "in_general": "The harmonic frequencies at the zone centre of the primitive cell are calculated in the ground state's own method and magnetic order, for a metal or an insulator. They leave out the longitudinal shift, anharmonicity and the rest of the zone, so they can't show that a crystal is stable. Against 15 or more crystals' measurements, r²SCAN's and HSE06's highest frequency was typically 2 or 3% off, more if soft. Our DFT code gives the force constants, or VASP the forces on displaced atoms, from which our own scripts take them. The scripts impose the crystal's symmetry and the acoustic sum rule, and find the modes.", "caveats": ["The ground state's runs didn't search the filling of the open d or f shell, so a state of lower energy, perhaps with a gap, may have been missed."]}, "notes": ["Our DFT code calculated the vibrations at Γ by perturbation theory in PBE+D3, for the relaxed crystal, in its magnetic order."], "structure": {"cell": {"a": 5.483, "b": 9.459, "c": 5.545, "beta": 109.6}, "sites": [["Na", "2a", 0, 0, 0], ["Na", "2d", 0, 0.5, 0.5], ["Na", "4g", 0, 0.3409, 0], ["Ir", "4h", 0, 0.1669, 0.5], ["O", "4i", 0.2052, 0, 0.7094], ["O", "8j", 0.246, 0.1842, 0.2935]], "relaxed_in": "PBE+D3", "starting_structure": "a calculated one from the Materials Project"}, "values": {"lowest_optical_vibration_at_Γ_in_cm⁻¹": 124, "highest_vibration_at_Γ_without_the_longitudinal_shift_in_cm⁻¹": 536}, "notes_on_the_results": {"notes": ["Optical vibrations at Γ in cm⁻¹, each with the element that has the largest share of its kinetic energy: 124 (87% Na), 152 (76% Na), 154 (84% Ir), 154 (87% Na), 176 (89% Na), 186 (88% Ir), 191 (75% Ir), 197 (86% Na), 211 (87% Na), 222 (67% Na), 231 (65% Na), 247 (88% Na), 263 (87% Na), 265 (95% Na), 280 (88% Na), 359 (96% O), 361 (85% O), 368 (68% O), 384 (93% O), 387 (94% O), 393 (97% O), 405 (78% O), 418 (94% O), 419 (68% O), 423 (94% O), 447 (94% O), 468 (99% O), 470 (99% O), 474 (100% O), 475 (81% O), 503 (91% O), 505 (91% O), 536 (100% O).", "Each element's frequency in cm⁻¹, if one of its atoms moved in every primitive cell, all in step, with the other atoms held, as a root mean square over sites and directions: Na 234, Ir 202 and O 420. The root mean square of all the frequencies at Γ, with the three acoustic ones as zero, is 337 cm⁻¹."]}, "run_times": {"this_calculation": ["Our DFT code, PBE+D3 DFPT Γ-point phonons with their ground state (12 atoms, 9×9×9 k-mesh, spin-polarised): 20 min on 16 vCPUs (AMD EPYC)."]}}